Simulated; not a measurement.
{"formula": "PdAuTe4", "space_group": "P2/m", "property": "electric field gradients and quadrupole couplings", "method": {"name": "r²SCAN+rVV10", "program": "our DFT code", "known_error": "These runs use's own PAW data, which differ from the ground state's."}, "notes": ["The gradients are for atoms at rest. Vzz is the tensor's principal value of largest size. A coupling is the size of eQVzz/h, for the isotope's tabulated quadrupole moment Q (Stone, IAEA, INDC(NDS)-0833, 2021). A site's number counts its element's sites in the structure's order.", "Spin–orbit coupling is left out, which can move the gradients at and beside Au and Te. In our tests it moved some heavy elements' by next to nothing, and Bi's in Bi₂Se₃ by over half."], "caution": "Some of these results are doubtful; see the notes after them.", "values": {"sites": {"Pd": {"Vzz_1e21_V_per_m2": 1.58, "asymmetry": 0.21, "isotope": "105Pd", "quadrupole_coupling_size_MHz": 25.1, "highest_NQR_line_MHz": 7.48}, "Au": {"Vzz_1e21_V_per_m2": 21.0, "asymmetry": 0.34, "Vzz_axis": "at 87° to its shortest bond (to Te)", "isotope": "197Au", "quadrupole_coupling_size_MHz": 278, "highest_NQR_line_MHz": 142}, "Te1": {"Vzz_1e21_V_per_m2": -8.47, "asymmetry": 0.53}, "Te2": {"Vzz_1e21_V_per_m2": 30.8, "asymmetry": 0.02}}}, "structure": {"cell": {"a": 5.174, "b": 4.092, "c": 7.32, "beta": 89.75}, "sites": [["Pd", "1a", 0, 0, 0], ["Au", "1f", 0, 0.5, 0.5], ["Te", "2m", 0.2536, 0, 0.6723], ["Te", "2n", 0.294, 0.5, 0.1332]], "relaxed_in": "r²SCAN+rVV10", "starting_structure": "a calculated one, made by putting other elements into a structure from the Materials Project or the Crystallography Open Database and relaxing it with the learned potential PET-OMat"}, "ground_state": {"method": "r²SCAN+rVV10", "program": "our DFT code", "energy_above_hull_meV_per_atom": 3, "magnetic_order": "none"}, "notes_on_the_results": {"notes": ["By Löwdin's projections in our DFT code, Au's d orbitals hold 9.59 electrons, and dxy + dx²−y² − (dxz + dyz)/2 − dz² is −0.15, with z along the axis of Vzz. These counts move charge from anions to cations, so they compare only between sites with like neighbours, and to about 0.03 electron. A positive imbalance makes Vzz more positive, but uneven p orbitals, which aren't counted, often outweigh it.", "The gradient at Pd is what is left of large parts that cancel. In our repeats of gradients over 0.3 × 10²¹ V/m² that passed our other checks, our DFT code's and VASP's sizes differed by over a quarter at 3 of 36 sites of Pd.", "The gradient at Au is less sure than the known error says. Those of linear gold(I) were 11 to 38% too small, and those of square-planar gold(III) up to 1.9 mm/s off, most of all where the measured one is near zero.", "At Pd, Te1 and Te2, a coarser mesh of k-points may change the gradient by up to a quarter, or by 0.04 × 10²¹ V/m² where it is small."]}, "run_times": {"this_property": ["Our DFT code, r²SCAN+rVV10 single point with electric field gradients (6 atoms, 2,464 k-points): 50 s on 16 vCPUs (Intel Xeon).", "Our DFT code, r²SCAN+rVV10 single point with electric field gradients on a coarser k-mesh as a check (6 atoms, 1,188 k-points): 97 s on 4 vCPUs (Intel Xeon).", "Our DFT code, r²SCAN+rVV10 single point (6 atoms, 560 k-points): 14 s on 16 vCPUs (AMD EPYC).", "Together these used 24 vCPU-minutes."]}}